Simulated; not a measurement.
{"formula": "Pd5GaTe", "space_group": "P4/mmm", "property": "orbital make-up of the electronic states", "method": {"name": "r²SCAN, with Löwdin's projections of the states", "program": "our DFT code", "known_error": "In our tests on 61 crystals, our DFT code and VASP agreed within 0.05 eV on a centre and 1 point on a share nine times in ten, but another choice of orbitals often changes a share by 10 to 60% of itself, and typically moves a centre by 0.1 eV, or by 0.3 for an early metal's d and 0.7 for a metal's p."}, "notes": ["Our DFT code projects the states on free atoms' orbitals, made orthogonal by Löwdin's method, and our own script averages over energy, so counts and shares are approximate.", "A shell's centre is the mean energy of the middle 80% of its filled states, over all its element's atoms, and its marks are the means around their 10% and 90% points. Its count includes its share of the bonds, so a formally empty shell has one too.", "Energies are from the Fermi level, and states are counted down to −12 eV, or −17 for Ga 4s, Ga 4p, Te 5s and Te 5p. A shell may have gaps between its marks, so its centre is a mean and needn't be a level. Weight in a distant band can pull a mark far out, and the centre too.", "Densities of states are of both spins, and are converged to about 5%, except beside narrow peaks and in dips. Those at the Fermi level are averaged over about 0.1 eV, so beside a steep edge they take in its tail.", "The rest of the states lies in shells that aren't named, such as most elements' outer s, or in no orbital, as between the atoms. Most metals' empty p shells aren't projected on, so their neighbours' counts and shares take in part of that weight.", "These states are calculated without spin–orbit coupling, which would split Te 5p."], "values": {"filled_shells": {"Pd 4d": {"electrons_per_atom": 9.3, "centre_eV": -3.25, "lower_mark_eV": -5.3, "upper_mark_eV": -1.5}, "Ga 4s": {"electrons_per_atom": 1.2, "centre_eV": -7.09, "lower_mark_eV": -8.7, "upper_mark_eV": -1.5}, "Ga 4p": {"electrons_per_atom": 2.0, "centre_eV": -4.22, "lower_mark_eV": -6.1, "upper_mark_eV": -1.4}, "Te 5s": {"electrons_per_atom": 1.7, "centre_eV": -13.07, "lower_mark_eV": -13.6, "upper_mark_eV": -7.0}, "Te 5p": {"electrons_per_atom": 4.1, "centre_eV": -4.99, "lower_mark_eV": -6.8, "upper_mark_eV": -1.2}}, "states_at_the_fermi_level_per_eV_per_atom": 0.47, "mean_states_per_eV_per_atom_in_ranges_from_the_fermi_level": {"−1.5 to 0 eV": 0.5, "−0.3 to 0 eV": 0.3, "0 to 0.3 eV": 0.6, "0 to 1.5 eV": 0.44}, "shares_at_the_fermi_level_percent": {"Pd 4d": 55, "Te 5p": 17, "Ga 4p": 13, "Te 5s": 3, "Ga 4s": 1, "the rest": 11}, "states_at_the_fermi_level_per_eV_per_atom_of_its_element": {"Pd 4d": 0.36, "Ga 4s": 0.031, "Ga 4p": 0.43, "Te 5s": 0.1, "Te 5p": 0.56}}, "structure": {"cell": {"a": 4.015, "c": 7.279}, "sites": [["Pd", "1a", 0, 0, 0], ["Pd", "4i", 0, 0.5, 0.253], ["Ga", "1c", 0.5, 0.5, 0], ["Te", "1b", 0, 0, 0.5]], "relaxed_in": "r²SCAN", "starting_structure": "a calculated one, made by putting other elements into a structure from the Materials Project or the Crystallography Open Database and relaxing it with the learned potential PET-OMat"}, "ground_state": {"method": "r²SCAN", "program": "our DFT code", "energy_above_hull_meV_per_atom": 21, "magnetic_order": "none"}, "notes_on_the_results": {"notes": ["Within 1.5 eV of the Fermi level the density of states, per eV and atom and averaged over about 0.1 eV, is highest (1.24) at the lower end of that range. Within 1.5 eV of the Fermi level it is lowest (0.15) at −0.60 eV."]}, "run_times": {"this_property": ["Our DFT code, r²SCAN single point with density of states (7 atoms, 405 k-points, 2,304-point k-mesh for the density of states): 29 s on 4 vCPUs (AMD EPYC)."]}}